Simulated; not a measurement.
{"formula": "Y11Ni4In9", "space_group": "Cmmm", "property": "surface energy and work function", "of": {"face": "(1 1 0)", "terminations": ["Y, with YIn at 0.94 Å beneath it as cut", "YIn, with YIn at 0.98 Å and In at 1.69 Å beneath it as cut"]}, "method": {"name": "r²SCAN on a slab", "program": "dft", "known_error": "In our r²SCAN tests, work functions were 0.2 eV too low on average and up to 0.7 (37 faces of 16 crystals), and five elements' mean surface energies within 21% of measurement; compounds' are untested."}, "notes": ["The slab was started in the crystal's magnetic order, and no other was tried at the face.", "The surface stress is rough: in our test on one face of a metal, it went from 0.8 to 1.9 N/m with the mesh and the thickness.", "The cut breaks 25.4 Y–In (3.20 to 3.44 Å) and 8.5 Y–Y (3.49 to 3.57 Å) bonds per nm², for the two new faces together.", "The slab's two sides differ, so its energy and stress are their means, and any pair of numbers is in the order of the terminations.", "The slab is bare and stoichiometric. A learned potential (PET-OMat) chose its cut and starting positions, from which r²SCAN relaxed it, with its middle held. A reconstruction may have been missed, and no other thickness was tried."], "structure": {"cell": {"a": 14.408, "b": 21.645, "c": 3.638}, "sites": [["Y", "2a", 0, 0, 0], ["Y", "4g", 0.3124, 0, 0], ["Y", "4i", 0, 0.1611, 0], ["Y", "4i", 0, 0.3746, 0], ["Y", "8p", 0.2477, 0.1686, 0], ["Ni", "8q", 0.1522, 0.3987, 0.5], ["In", "2c", 0.5, 0, 0.5], ["In", "8q", 0.1044, 0.2642, 0.5], ["In", "8q", 0.149, 0.0707, 0.5]], "relaxed_in": "r²SCAN", "starting_structure": "a calculated one from the Materials Project", "slab": {"atoms": 24, "thickness_A": 12.0, "surface_cell": {"a": 3.64, "b": 13.0, "gamma": 90.0}}}, "values": {"mean_surface_energy_J_per_m2": 1.09, "work_function_eV": [3.14, 3.57], "mean_tensile_surface_stress_averaged_over_directions_N_per_m": 0.9, "outer_atoms_move_out_from_slab_middle_A": [{"Y": -0.06}, {"Y": -0.06, "In": -0.02}]}, "ground_state": {"method": "r²SCAN", "program": "dft", "energy_above_hull_meV_per_atom": 0, "magnetic_order": "none"}, "notes_on_the_results": {"notes": ["Another cut of this face gives 1.08 J/m²."]}, "run_times": {"this_property": ["The learned potential PET-OMat, first guess at the structure, which DFT may not use (24 atoms): 12 s on 4 vCPUs (AMD EPYC).", "The learned potential PET-OMat, screening and relaxations of candidate slabs, 3 runs (at most 96 atoms): from 60 s (1 face) to 3.4 min (11 faces) on 16 vCPUs (AMD EPYC), summing to 5.6 min.", "r²SCAN relaxation in a fixed cell, 7 runs (spin-polarised, cell with vacuum, 5 steps): from 96 s (24 atoms, 30 k-points) to 13 min (48 atoms, 20 k-points) on 16 vCPUs, summing to 35 min.", "r²SCAN relaxation in a fixed cell (24 atoms, 30 k-points, spin-polarised, cell with vacuum, 4 steps): 13 min on 4 vCPUs (Intel Xeon 6975P-C).", "r²SCAN single point, 4 runs (24 atoms): from 2.8 min (405 k-points) to 16 min (75 k-points, spin-polarised, cell with vacuum) on 4 vCPUs, summing to 42 min.", "r²SCAN single point, 9 runs (spin-polarised): from 95 s (24 atoms, 60 k-points, cell with vacuum) to 22 min (48 atoms, 30 k-points, cell with vacuum) on 16 vCPUs, summing to 62 min.", "Together these used 31 vCPU-hours.", "These runs were for 7 cuts of its faces together."]}}